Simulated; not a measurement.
{"formula": "Tl3ThF7", "space_group": "Cmcm", "property": "infrared spectrum", "method": {"name": "r²SCAN, from the harmonic vibrations at Γ and the Born charges", "program": "dft", "known_error": "In our tests of r²SCAN on 200 measured infrared and Raman lines of 41 crystals, half of the frequencies were within 1.6% and nine in ten within 7%, soft ones worst, but no intensity was compared with a measurement."}, "notes": ["By symmetry, the optical modes are 19Ag + 17B1g + 11B2g + 16B3g, seen in Raman spectra alone; 18B1u + 21B2u + 16B3u, seen in infrared spectra alone; and 11Au, seen in neither.", "Only a few kinds of bond are examined in naming a mode's motion, so it may also stretch others.", "The lines are at their harmonic, transverse frequencies. Stability away from Γ wasn't calculated. Intensities are areas, averaged over directions and for a mole of the formula as it's written. A relative one has the largest as 100, and is null where symmetry forbids the line. Brackets give the direction of the field that is absorbed. Only the main shares of the kinetic energy are given.", "The values leave out spin–orbit coupling.", "The remaining notes are on the crystal's structure and ground state.", "Without spin–orbit coupling, the gap in r²SCAN of a halide of Tl or Pb is typically about 10% too narrow.", "With spin–orbit coupling a gap in r²SCAN is usually too narrow, so it needn't be nearer the real one than the gap without."], "caution": "The crystal's structure or ground state is in some doubt; see the notes after the results.", "structure": {"cell": {"a": 9.713, "b": 19.079, "c": 8.471}, "sites": [["Tl", "8f", 0, 0.1365, 0.0351], ["Tl", "8g", 0.1888, 0.9839, 0.25], ["Tl", "8g", 0.2309, 0.7577, 0.25], ["Th", "8f", 0, 0.3919, 0.5007], ["F", "4a", 0, 0, 0], ["F", "4c", 0, 0.323, 0.25], ["F", "4c", 0, 0.4514, 0.25], ["F", "4c", 0, 0.8608, 0.25], ["F", "8e", 0.3676, 0, 0], ["F", "8f", 0, 0.2766, 0.5664], ["F", "8g", 0.1281, 0.6054, 0.25], ["F", "16h", 0.2262, 0.3652, 0.0582]], "relaxed_in": "r²SCAN", "starting_structure": "a measured one from the Crystallography Open Database"}, "values": {"infrared_active_lines": 55, "strongest_line_cm-1": 309, "its_intensity_km_per_mol": 612, "total_intensity_km_per_mol": 3542, "highest_polar_longitudinal_frequency_cm-1": 473, "lines": [{"frequency_cm-1": 22, "symmetry": "B1g", "relative_intensity": null, "raman_active": true, "kinetic_energy": "Tl 84%"}, {"frequency_cm-1": 24, "symmetry": "B3u (∥ a)", "relative_intensity": 2, "raman_active": false, "kinetic_energy": "Tl 83%"}, {"frequency_cm-1": 29, "symmetry": "B1g", "relative_intensity": null, "raman_active": true, "kinetic_energy": "Tl 98%"}, {"frequency_cm-1": 30, "symmetry": "Au", "relative_intensity": null, "raman_active": false, "kinetic_energy": "Tl 98%"}, {"frequency_cm-1": 30, "symmetry": "B2u (∥ b)", "relative_intensity": 3, "raman_active": false, "kinetic_energy": "Tl 77%, Th 16%"}, {"frequency_cm-1": 30, "symmetry": "B2g", "relative_intensity": null, "raman_active": true, "kinetic_energy": "Tl 99%"}, {"frequency_cm-1": 31, "symmetry": "B1u (∥ c)", "relative_intensity": 0, "raman_active": false, "kinetic_energy": "Tl 92%"}, {"frequency_cm-1": 33, "symmetry": "B3g", "relative_intensity": null, "raman_active": true, "kinetic_energy": "Tl 97%"}, {"frequency_cm-1": 34, "symmetry": "Ag", "relative_intensity": null, "raman_active": true, "kinetic_energy": "Tl 96%"}, {"frequency_cm-1": 35, "symmetry": "B1g", "relative_intensity": null, "raman_active": true, "kinetic_energy": "Tl 85%"}, {"frequency_cm-1": 39, "symmetry": "B3u (∥ a)", "relative_intensity": 1, "raman_active": false, "kinetic_energy": "Tl 97%"}, {"frequency_cm-1": 39, "symmetry": "B1g", "relative_intensity": null, "raman_active": true, "kinetic_energy": "Tl 76%"}, {"frequency_cm-1": 39, "symmetry": "Ag", "relative_intensity": null, "raman_active": true, "kinetic_energy": "Tl 99%"}, {"frequency_cm-1": 40, "symmetry": "B3g", "relative_intensity": null, "raman_active": true, "kinetic_energy": "Tl 92%"}, {"frequency_cm-1": 41, "symmetry": "B3u (∥ a)", "relative_intensity": 1, "raman_active": false, "kinetic_energy": "Tl 99%"}, {"frequency_cm-1": 42, "symmetry": "B2g", "relative_intensity": null, "raman_active": true, "kinetic_energy": "Tl 99%"}, {"frequency_cm-1": 43, "symmetry": "Au", "relative_intensity": null, "raman_active": false, "kinetic_energy": "Tl 96%"}, {"frequency_cm-1": 45, "symmetry": "B1u (∥ c)", "relative_intensity": 0, "raman_active": false, "kinetic_energy": "Tl 70%, Th 22%"}, {"frequency_cm-1": 46, "symmetry": "B1g", "relative_intensity": null, "raman_active": true, "kinetic_energy": "Tl 89%"}, {"frequency_cm-1": 46, "symmetry": "Ag", "relative_intensity": null, "raman_active": true, "kinetic_energy": "Tl 97%"}, {"frequency_cm-1": 47, "symmetry": "B2u (∥ b)", "relative_intensity": 0, "raman_active": false, "kinetic_energy": "Tl 91%"}, {"frequency_cm-1": 48, "symmetry": "B1u (∥ c)", "relative_intensity": 0, "raman_active": false, "kinetic_energy": "Tl 88%"}, {"frequency_cm-1": 49, "symmetry": "Ag", "relative_intensity": null, "raman_active": true, "kinetic_energy": "Tl 96%"}, {"frequency_cm-1": 50, "symmetry": "B3u (∥ a)", "relative_intensity": 1, "raman_active": false, "kinetic_energy": "Tl 93%"}, {"frequency_cm-1": 51, "symmetry": "B2g", "relative_intensity": null, "raman_active": true, "kinetic_energy": "Tl 85%"}, {"frequency_cm-1": 51, "symmetry": "Au", "relative_intensity": null, "raman_active": false, "kinetic_energy": "Tl 80%, Th 16%"}, {"frequency_cm-1": 52, "symmetry": "B3g", "relative_intensity": null, "raman_active": true, "kinetic_energy": "Th 71%, F 16%"}, {"frequency_cm-1": 53, "symmetry": "B2u (∥ b)", "relative_intensity": 2, "raman_active": false, "kinetic_energy": "Tl 92%"}, {"frequency_cm-1": 56, "symmetry": "B2u (∥ b)", "relative_intensity": 0, "raman_active": false, "kinetic_energy": "Tl 91%"}, {"frequency_cm-1": 59, "symmetry": "B1u (∥ c)", "relative_intensity": 6, "raman_active": false, "kinetic_energy": "Tl 67%, Th 20%"}, {"frequency_cm-1": 61, "symmetry": "B3g", "relative_intensity": null, "raman_active": true, "kinetic_energy": "Tl 88%"}, {"frequency_cm-1": 66, "symmetry": "B1g", "relative_intensity": null, "raman_active": true, "kinetic_energy": "Tl 43%, F 36%, Th 21%"}, {"frequency_cm-1": 67, "symmetry": "B3u (∥ a)", "relative_intensity": 37, "raman_active": false, "kinetic_energy": "Tl 51%, F 32%, Th 17%"}, {"frequency_cm-1": 69, "symmetry": "B1u (∥ c)", "relative_intensity": 4, "raman_active": false, "kinetic_energy": "Th 71%, F 21%"}, {"frequency_cm-1": 75, "symmetry": "Ag", "relative_intensity": null, "raman_active": true, "kinetic_energy": "Tl 91%"}, {"frequency_cm-1": 76, "symmetry": "Au", "relative_intensity": null, "raman_active": false, "kinetic_energy": "F 82%"}, {"frequency_cm-1": 76, "symmetry": "B2u (∥ b)", "relative_intensity": 22, "raman_active": false, "kinetic_energy": "Tl 67%, F 22%"}, {"frequency_cm-1": 76, "symmetry": "B3g", "relative_intensity": null, "raman_active": true, "kinetic_energy": "Tl 96%"}, {"frequency_cm-1": 84, "symmetry": "B1g", "relative_intensity": null, "raman_active": true, "kinetic_energy": "F 85%"}, {"frequency_cm-1": 91, "symmetry": "B2g", "relative_intensity": null, "raman_active": true, "kinetic_energy": "F 52%, Th 37%"}, {"frequency_cm-1": 91, "symmetry": "Ag", "relative_intensity": null, "raman_active": true, "kinetic_energy": "Tl 65%, F 19%, Th 17%"}, {"frequency_cm-1": 92, "symmetry": "B2u (∥ b)", "relative_intensity": 0, "raman_active": false, "kinetic_energy": "Tl 94%"}, {"frequency_cm-1": 98, "symmetry": "Au", "relative_intensity": null, "raman_active": false, "kinetic_energy": "F 68%, Th 26%"}, {"frequency_cm-1": 98, "symmetry": "B3u (∥ a)", "relative_intensity": 5, "raman_active": false, "kinetic_energy": "F 95%"}, {"frequency_cm-1": 98, "symmetry": "B1g", "relative_intensity": null, "raman_active": true, "kinetic_energy": "F 82%"}, {"frequency_cm-1": 103, "symmetry": "B2g", "relative_intensity": null, "raman_active": true, "kinetic_energy": "F 73%, Th 23%"}, {"frequency_cm-1": 104, "symmetry": "Ag", "relative_intensity": null, "raman_active": true, "kinetic_energy": "Tl 39%, F 36%, Th 26%"}, {"frequency_cm-1": 106, "symmetry": "B3g", "relative_intensity": null, "raman_active": true, "kinetic_energy": "F 70%, Th 29%"}, {"frequency_cm-1": 107, "symmetry": "B1u (∥ c)", "relative_intensity": 35, "raman_active": false, "kinetic_energy": "F 85%"}, {"frequency_cm-1": 107, "symmetry": "Au", "relative_intensity": null, "raman_active": false, "kinetic_energy": "F 71%, Th 18%"}, {"frequency_cm-1": 108, "symmetry": "B1g", "relative_intensity": null, "raman_active": true, "kinetic_energy": "F 97%"}, {"frequency_cm-1": 108, "symmetry": "B2u (∥ b)", "relative_intensity": 5, "raman_active": false, "kinetic_energy": "F 86%"}, {"frequency_cm-1": 114, "symmetry": "B3u (∥ a)", "relative_intensity": 0, "raman_active": false, "kinetic_energy": "F 100%"}, {"frequency_cm-1": 117, "symmetry": "B2u (∥ b)", "relative_intensity": 11, "raman_active": false, "kinetic_energy": "F 85%"}, {"frequency_cm-1": 118, "symmetry": "Ag", "relative_intensity": null, "raman_active": true, "kinetic_energy": "F 63%, Th 31%"}, {"frequency_cm-1": 118, "symmetry": "B3u (∥ a)", "relative_intensity": 0, "raman_active": false, "kinetic_energy": "F 90%"}, {"frequency_cm-1": 122, "symmetry": "B1u (∥ c)", "relative_intensity": 17, "raman_active": false, "kinetic_energy": "F 93%"}, {"frequency_cm-1": 126, "symmetry": "B1g", "relative_intensity": null, "raman_active": true, "kinetic_energy": "F 95%"}, {"frequency_cm-1": 129, "symmetry": "B3g", "relative_intensity": null, "raman_active": true, "kinetic_energy": "F 69%, Th 29%"}, {"frequency_cm-1": 129, "symmetry": "B3u (∥ a)", "relative_intensity": 10, "raman_active": false, "kinetic_energy": "F 95%"}, {"frequency_cm-1": 131, "symmetry": "Ag", "relative_intensity": null, "raman_active": true, "kinetic_energy": "F 71%, Th 24%"}, {"frequency_cm-1": 134, "symmetry": "B2u (∥ b)", "relative_intensity": 2, "raman_active": false, "kinetic_energy": "F 97%"}, {"frequency_cm-1": 140, "symmetry": "Au", "relative_intensity": null, "raman_active": false, "kinetic_energy": "F 92%"}, {"frequency_cm-1": 144, "symmetry": "B1u (∥ c)", "relative_intensity": 3, "raman_active": false, "kinetic_energy": "F 87%"}, {"frequency_cm-1": 145, "symmetry": "B2g", "relative_intensity": null, "raman_active": true, "kinetic_energy": "F 86%"}, {"frequency_cm-1": 149, "symmetry": "B3u (∥ a)", "relative_intensity": 4, "raman_active": false, "kinetic_energy": "F 99%"}, {"frequency_cm-1": 149, "symmetry": "B3g", "relative_intensity": null, "raman_active": true, "kinetic_energy": "F 56%, Th 41%"}, {"frequency_cm-1": 152, "symmetry": "B1g", "relative_intensity": null, "raman_active": true, "kinetic_energy": "F 93%"}, {"frequency_cm-1": 155, "symmetry": "B2u (∥ b)", "relative_intensity": 10, "raman_active": false, "kinetic_energy": "Th 51%, F 45%"}, {"frequency_cm-1": 156, "symmetry": "Ag", "relative_intensity": null, "raman_active": true, "kinetic_energy": "F 96%"}, {"frequency_cm-1": 159, "symmetry": "B1u (∥ c)", "relative_intensity": 31, "raman_active": false, "kinetic_energy": "F 96%"}, {"frequency_cm-1": 161, "symmetry": "B2u (∥ b)", "relative_intensity": 6, "raman_active": false, "kinetic_energy": "F 82%, Th 15%"}, {"frequency_cm-1": 165, "symmetry": "Ag", "relative_intensity": null, "raman_active": true, "kinetic_energy": "Th 51%, F 46%"}, {"frequency_cm-1": 165, "symmetry": "B2u (∥ b)", "relative_intensity": 7, "raman_active": false, "kinetic_energy": "F 96%"}, {"frequency_cm-1": 166, "symmetry": "B2g", "relative_intensity": null, "raman_active": true, "kinetic_energy": "F 97%"}, {"frequency_cm-1": 170, "symmetry": "B1u (∥ c)", "relative_intensity": 17, "raman_active": false, "kinetic_energy": "F 96%"}, {"frequency_cm-1": 170, "symmetry": "B3u (∥ a)", "relative_intensity": 4, "raman_active": false, "kinetic_energy": "F 94%"}, {"frequency_cm-1": 177, "symmetry": "B3g", "relative_intensity": null, "raman_active": true, "kinetic_energy": "F 97%"}, {"frequency_cm-1": 179, "symmetry": "B2u (∥ b)", "relative_intensity": 44, "raman_active": false, "kinetic_energy": "F 86%"}, {"frequency_cm-1": 184, "symmetry": "B1u (∥ c)", "relative_intensity": 15, "raman_active": false, "kinetic_energy": "F 94%"}, {"frequency_cm-1": 185, "symmetry": "B1g", "relative_intensity": null, "raman_active": true, "kinetic_energy": "F 97%"}, {"frequency_cm-1": 188, "symmetry": "B3u (∥ a)", "relative_intensity": 22, "raman_active": false, "kinetic_energy": "F 93%"}, {"frequency_cm-1": 195, "symmetry": "Au", "relative_intensity": null, "raman_active": false, "kinetic_energy": "F 98%"}, {"frequency_cm-1": 199, "symmetry": "B2g", "relative_intensity": null, "raman_active": true, "kinetic_energy": "F 98%"}, {"frequency_cm-1": 204, "symmetry": "B2u (∥ b)", "relative_intensity": 10, "raman_active": false, "kinetic_energy": "F 86%"}, {"frequency_cm-1": 204, "symmetry": "Ag", "relative_intensity": null, "raman_active": true, "kinetic_energy": "F 93%"}, {"frequency_cm-1": 207, "symmetry": "Ag", "relative_intensity": null, "raman_active": true, "kinetic_energy": "F 92%"}, {"frequency_cm-1": 217, "symmetry": "B3u (∥ a)", "relative_intensity": 5, "raman_active": false, "kinetic_energy": "F 94%"}, {"frequency_cm-1": 218, "symmetry": "B1g", "relative_intensity": null, "raman_active": true, "kinetic_energy": "F 95%"}, {"frequency_cm-1": 235, "symmetry": "Au", "relative_intensity": null, "raman_active": false, "kinetic_energy": "F 94%", "motion": "stretches Th–F"}, {"frequency_cm-1": 244, "symmetry": "B3g", "relative_intensity": null, "raman_active": true, "kinetic_energy": "F 96%"}, {"frequency_cm-1": 245, "symmetry": "B1g", "relative_intensity": null, "raman_active": true, "kinetic_energy": "F 94%"}, {"frequency_cm-1": 248, "symmetry": "B1u (∥ c)", "relative_intensity": 36, "raman_active": false, "kinetic_energy": "F 96%"}, {"frequency_cm-1": 250, "symmetry": "B2u (∥ b)", "relative_intensity": 0, "raman_active": false, "kinetic_energy": "F 89%"}, {"frequency_cm-1": 251, "symmetry": "B1u (∥ c)", "relative_intensity": 26, "raman_active": false, "kinetic_energy": "F 97%", "motion": "stretches Th–F"}, {"frequency_cm-1": 252, "symmetry": "B3u (∥ a)", "relative_intensity": 0, "raman_active": false, "kinetic_energy": "F 99%"}, {"frequency_cm-1": 256, "symmetry": "B3g", "relative_intensity": null, "raman_active": true, "kinetic_energy": "F 98%", "motion": "stretches Th–F"}, {"frequency_cm-1": 259, "symmetry": "Ag", "relative_intensity": null, "raman_active": true, "kinetic_energy": "F 85%"}, {"frequency_cm-1": 261, "symmetry": "B1u (∥ c)", "relative_intensity": 0, "raman_active": false, "kinetic_energy": "F 100%", "motion": "stretches Th–F"}, {"frequency_cm-1": 265, "symmetry": "B2g", "relative_intensity": null, "raman_active": true, "kinetic_energy": "F 100%", "motion": "stretches Th–F"}, {"frequency_cm-1": 266, "symmetry": "Au", "relative_intensity": null, "raman_active": false, "kinetic_energy": "F 97%", "motion": "stretches Th–F"}, {"frequency_cm-1": 268, "symmetry": "B3g", "relative_intensity": null, "raman_active": true, "kinetic_energy": "F 96%", "motion": "stretches Th–F"}, {"frequency_cm-1": 270, "symmetry": "B1g", "relative_intensity": null, "raman_active": true, "kinetic_energy": "F 100%"}, {"frequency_cm-1": 273, "symmetry": "B2u (∥ b)", "relative_intensity": 31, "raman_active": false, "kinetic_energy": "F 93%", "motion": "stretches Th–F"}, {"frequency_cm-1": 282, "symmetry": "B3u (∥ a)", "relative_intensity": 1, "raman_active": false, "kinetic_energy": "F 96%"}, {"frequency_cm-1": 284, "symmetry": "B1u (∥ c)", "relative_intensity": 2, "raman_active": false, "kinetic_energy": "F 96%", "motion": "stretches Th–F"}, {"frequency_cm-1": 287, "symmetry": "B2g", "relative_intensity": null, "raman_active": true, "kinetic_energy": "F 92%", "motion": "stretches Th–F"}, {"frequency_cm-1": 291, "symmetry": "Au", "relative_intensity": null, "raman_active": false, "kinetic_energy": "F 88%", "motion": "stretches Th–F"}, {"frequency_cm-1": 293, "symmetry": "B3g", "relative_intensity": null, "raman_active": true, "kinetic_energy": "F 99%", "motion": "stretches Th–F"}, {"frequency_cm-1": 294, "symmetry": "B2u (∥ b)", "relative_intensity": 9, "raman_active": false, "kinetic_energy": "F 98%", "motion": "stretches Th–F"}, {"frequency_cm-1": 300, "symmetry": "B1g", "relative_intensity": null, "raman_active": true, "kinetic_energy": "F 93%", "motion": "stretches Th–F"}, {"frequency_cm-1": 304, "symmetry": "B2g", "relative_intensity": null, "raman_active": true, "kinetic_energy": "F 98%", "motion": "stretches Th–F"}, {"frequency_cm-1": 309, "symmetry": "B3u (∥ a)", "relative_intensity": 100, "raman_active": false, "kinetic_energy": "F 81%, Th 19%", "motion": "stretches Th–F"}, {"frequency_cm-1": 315, "symmetry": "B1g", "relative_intensity": null, "raman_active": true, "kinetic_energy": "F 92%", "motion": "stretches Th–F"}, {"frequency_cm-1": 318, "symmetry": "Ag", "relative_intensity": null, "raman_active": true, "kinetic_energy": "F 97%", "motion": "stretches Th–F"}, {"frequency_cm-1": 320, "symmetry": "B3g", "relative_intensity": null, "raman_active": true, "kinetic_energy": "F 96%", "motion": "stretches Th–F"}, {"frequency_cm-1": 329, "symmetry": "B1u (∥ c)", "relative_intensity": 0, "raman_active": false, "kinetic_energy": "F 96%", "motion": "stretches Th–F"}, {"frequency_cm-1": 336, "symmetry": "Ag", "relative_intensity": null, "raman_active": true, "kinetic_energy": "F 97%", "motion": "stretches Th–F"}, {"frequency_cm-1": 338, "symmetry": "B2u (∥ b)", "relative_intensity": 21, "raman_active": false, "kinetic_energy": "F 96%", "motion": "stretches Th–F"}, {"frequency_cm-1": 346, "symmetry": "B1u (∥ c)", "relative_intensity": 6, "raman_active": false, "kinetic_energy": "F 98%", "motion": "stretches Th–F"}, {"frequency_cm-1": 348, "symmetry": "B3g", "relative_intensity": null, "raman_active": true, "kinetic_energy": "F 98%", "motion": "stretches Th–F"}, {"frequency_cm-1": 351, "symmetry": "Ag", "relative_intensity": null, "raman_active": true, "kinetic_energy": "F 95%", "motion": "stretches Th–F"}, {"frequency_cm-1": 355, "symmetry": "B2u (∥ b)", "relative_intensity": 0, "raman_active": false, "kinetic_energy": "F 97%", "motion": "stretches Th–F"}, {"frequency_cm-1": 370, "symmetry": "Ag", "relative_intensity": null, "raman_active": true, "kinetic_energy": "F 100%"}, {"frequency_cm-1": 374, "symmetry": "B2u (∥ b)", "relative_intensity": 1, "raman_active": false, "kinetic_energy": "F 98%", "motion": "stretches Th–F"}, {"frequency_cm-1": 443, "symmetry": "Ag", "relative_intensity": null, "raman_active": true, "kinetic_energy": "F 97%", "motion": "stretches Th–F"}, {"frequency_cm-1": 450, "symmetry": "B2u (∥ b)", "relative_intensity": 2, "raman_active": false, "kinetic_energy": "F 100%", "motion": "stretches Th–F"}, {"frequency_cm-1": 467, "symmetry": "B3g", "relative_intensity": null, "raman_active": true, "kinetic_energy": "F 99%", "motion": "stretches Th–F"}, {"frequency_cm-1": 473, "symmetry": "B1u (∥ c)", "relative_intensity": 0, "raman_active": false, "kinetic_energy": "F 100%", "motion": "stretches Th–F"}]}, "ground_state": {"method": "r²SCAN", "program": "dft", "energy_above_hull_meV_per_atom": 0, "magnetic_order": "none"}, "notes_on_the_results": {"notes": ["The Born charges, as means over directions and each element's atoms, are 1.82 for Tl, 5.63 for Th and −1.58 for F. A line's dipole needn't follow from the mean Born charges, since their principal values run from 1.44 to 2.30 for Tl and from −3.16 to −1.05 for F.", "The remaining notes are on the crystal's structure and ground state.", "The crystal's relaxation began in space group P2_1/m with 44 atoms in the primitive cell, and ended within 0.03 Å of the higher symmetry of space group Cmcm.", "Learned potentials relaxed some other structures of this formula and put them higher, and DFT didn't calculate them, so one may still be lower.", "The ground state's band edges weren't searched for again with spin–orbit coupling, so its gap with that may be too wide."]}, "run_times": {"this_property": ["r²SCAN DFPT Γ-point phonons, permittivity and Born charges with their ground state (44 atoms, 16 k-points, further k-points of its own for the field's response): 4.1 min on 16 vCPUs (AMD EPYC)."]}}